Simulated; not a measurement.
{"formula": "Ni3(AsO4)2", "space_group": "P-1", "property": "Bader charges", "method": {"name": "r²SCAN+U (U = 2.4 eV on Ni), with Bader's analysis of the density", "program": "our DFT code", "known_error": "In our tests on over 100 crystals, our DFT code's and VASP's mean charges of an element differed by 0.01 e in the median, and by about 0.3 e at most, in perchlorates, where our DFT code's match a calculation with all the electrons."}, "notes": ["A Bader charge is not an oxidation state: in a salt it's usually smaller, and in an alloy it also counts how the atoms share the space.", "Our own script averages the atoms' charges, and gives any maximum of the density on a bond between two like atoms of a non-metal or metalloid to those atoms.", "The remaining notes are on the crystal's structure and ground state.", "In our tests on oxides of divalent Mn or Ni, the gap in r²SCAN with a U was mostly too narrow, by up to 1.8 eV.", "r²SCAN+U can choose the wrong magnetic order, or give one to a crystal that really has none."], "values": {"mean_charges_e": {"Ni": 1.4, "As": 2.78, "O": -1.22}, "mean_basin_volumes_Å3": {"Ni": 9.2, "As": 7.4, "O": 12.2}}, "structure": {"cell": {"a": 5.037, "b": 5.186, "c": 6.509, "alpha": 60.9, "beta": 78.53, "gamma": 70.4}, "sites": [["Ni", "1a", 0, 0, 0], ["Ni", "2i", 0.2532, 0.1656, 0.3653], ["As", "2i", 0.3664, 0.375, 0.7745], ["O", "2i", 0.1731, 0.7247, 0.5902], ["O", "2i", 0.2011, 0.2281, 0.0426], ["O", "2i", 0.3185, 0.5993, 0.196], ["O", "2i", 0.3403, 0.1168, 0.6861]], "relaxed_in": "r²SCAN+U (U = 2.4 eV on Ni)", "starting_structure": "a calculated one from the Open Quantum Materials Database"}, "ground_state": {"method": "r²SCAN+U", "program": "our DFT code", "energy_above_hull_meV_per_atom": 59, "magnetic_order": "antiferromagnetic"}, "notes_on_the_results": {"notes": ["The remaining notes are on the crystal's structure and ground state.", "The crystal lies 59 meV per atom above another structure of this formula, a measured one (COD 9007685) in space group Cmce."]}, "run_times": {"this_property": ["Our DFT code, r²SCAN+U single point with Bader charges (26 atoms, 168 k-points, spin-polarised): 1.8 min on 16 vCPUs (AMD EPYC)."]}}